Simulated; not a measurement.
{"material": "amorphous SiO₂/largely crystalline HfO₂ with an oxide layer of 50% Ca and 50% Ta", "family": "dipole layers between amorphous silica and largely crystalline hafnia", "design": {"dopant": "Ta", "codopant": "Ca", "share": 50}, "added_cations_1e14_per_cm2": {"Ca": 3.63, "Ta": 3.63}, "method": "Learned potentials made this structure. NEP89 quenched the two films, and PET-MAD relaxed them, and then, with every mass set to 25 u, melted the middle of the stack at 5000 K, held it at 3200 K for 4.5 ps, cooled it to 1400 K in 9 ps and then to 100 K, and relaxed it. r²SCAN at 500 eV (PAW, Γ point, dipole correction) then relaxed it for up to 12 steps, towards 0.12 eV/Å. Atoms tagged 0 stayed where the potentials put them, and those tagged 2 moved as one body. The undoped stacks' and crystalline oxides' values were calculated beforehand in the DFT code, with the same PAW files. A threshold shift is the vacuum step of a blank, which is the same stack with a layer of HfO₂, less this stack's.", "check_against_measurements": "This method missed its check: for six elements, differences between mean shifts were 0.32 V off, where 0.25 was allowed and predicting no change gives 0.44. That supports a large change's direction, and not its size. The other quantities are unchecked. No measured shift was compared for Ca.", "limits": "There is no silicon channel, gate metal or fixed charge, and the layer was put at the interface by hand. The potentials have no explicit long-range electrostatics. PET-MAD's energies favour large dipoles more than r²SCAN's do, so it probably exaggerates differences between layers. The slab's free faces can set its gap. The melt's height is fixed by an assumed volume for each oxide, which the added thickness mostly repeats.", "note": "This is one small glass. Its step scatters from glass to glass by 0.6 to 1.2 V, depending on the layer, so only the mean of many is a prediction. A state's shares are as the DFT code divides it among the atoms, and another division would give other shares.", "zero_of_the_shifts": "The blank only adds HfO₂ to HfO₂, which should shift nothing, yet its vacuum step lies 0.26 ± 0.05 V from that of the stack with no layer, for an unknown cause. So the zero of these shifts is unsure by about that much, and those from the blank were mostly more negative than the measured ones.", "threshold_shift_of_all_cells_V": {"mean": -0.554, "standard_error": 0.076, "cells": 128, "mean_from_the_stack_with_no_layer": -0.289}, "r2SCAN": {"vacuum_step_hafnia_less_silica_eV": -1.329, "slab_gap_eV": 3.667, "highest_filled_state_shares": {"Si": 0.04, "O": 0.94, "Hf": 0.01, "Ca": 0.01, "Ta": 0.0}, "lowest_empty_state_shares": {"Si": 0.02, "O": 0.34, "Hf": 0.04, "Ca": 0.01, "Ta": 0.59}, "threshold_shift_V": -0.584, "largest_force_left_eV_per_angstrom": 0.725, "dopants": {"Ca": {"effective_coordination_number": 5.45, "oxygen_bond_angstrom": 2.351, "share_of_its_oxygens_on_Si": 0.3, "share_of_its_oxygens_on_Hf": 0.7}, "Ta": {"effective_coordination_number": 4.83, "oxygen_bond_angstrom": 1.934, "share_of_its_oxygens_on_Si": 0.22, "share_of_its_oxygens_on_Hf": 0.61}}, "Si_O_Si_bridges": 43, "oxygens_on_one_Si": 10, "O_O_bonds": 0}, "structure_from_the_learned_potentials": {"cell_angstrom": [10.5, 10.5, 29.0], "elements": "Si Si O O O O Si Si O Si Si Si O O Si O O O O O Si Si Si O Si Si O O Si Si O Si O O O O O Si Si O O O O O O O O O O O Si O Si O O O Si O O O Si O O O O O O O O Si Si O O O O O O O O Hf Hf O Hf Hf O O Hf O O Hf Hf O O O Hf O O O O O O O Hf O O Hf Hf Hf Hf O O Hf Hf O O O Hf Hf O O O O O O Hf O O Hf Hf O O O O Hf O O Hf O O O Hf O Hf O O Ca O Ta O O O O Ta O O Ca O Ta O O O O Ca Ta O Ca", "tags": "0101000101110111110101010110000011101111000110111011010110100001100110101222221122222221122112121212111111122221122122211121221212122111112211111111111111111111111111", "positions_angstrom": [[0.085, 1.847, 6.218], [1.082, 8.182, 9.246], [5.733, 1.923, 8.88], [1.493, 2.15, 10.993], [9.48, 2.924, 5.586], [9.494, 8.159, 6.157], [8.336, 3.964, 6.213], [1.376, 8.766, 12.196], [6.788, 7.422, 5.928], [3.096, 2.111, 11.151], [6.792, 1.602, 10.062], [3.956, 10.05, 12.298], [6.843, 3.628, 5.638], [3.612, 6.123, 11.182], [4.76, 7.241, 11.045], [10.443, 7.081, 14.888], [6.044, 6.562, 11.721], [10.457, 9.157, 12.85], [8.656, 5.58, 6.109], [8.386, 6.789, 13.215], [0.212, 9.227, 6.508], [0.476, 3.426, 11.252], [4.4, 2.756, 8.485], [10.261, 3.28, 12.674], [8.275, 7.118, 6.589], [8.856, 7.398, 9.62], [1.437, 9.016, 10.591], [4.267, 8.167, 5.146], [3.259, 9.254, 5.896], [3.869, 7.798, 8.265], [1.657, 8.867, 5.785], [5.261, 3.991, 5.9], [7.634, 2.698, 14.094], [8.311, 6.242, 10.573], [2.814, 9.227, 16.522], [4.216, 2.88, 5.274], [4.376, 8.586, 11.816], [6.319, 9.343, 13.749], [7.56, 6.125, 11.976], [3.692, 3.043, 9.934], [1.594, 2.156, 5.668], [10.28, 0.24, 6.021], [2.362, 7.375, 8.692], [4.887, 7.743, 9.518], [2.466, 9.76, 12.929], [8.092, 7.309, 8.21], [8.278, 1.723, 9.409], [3.768, 0.623, 11.096], [6.53, 2.482, 11.437], [3.715, 9.208, 7.467], [6.823, 3.288, 12.834], [8.645, 8.85, 10.274], [5.203, 6.975, 5.825], [7.705, 4.583, 12.392], [8.313, 3.641, 7.794], [7.161, 8.926, 12.403], [7.857, 9.888, 11.239], [0.012, 2.103, 7.819], [10.436, 7.085, 9.495], [4.516, 6.73, 7.265], [3.172, 1.799, 5.945], [5.078, 5.465, 5.2], [3.427, 1.845, 7.556], [1.406, 4.778, 11.362], [10.044, 3.544, 9.915], [3.462, 0.288, 5.389], [4.916, 3.97, 7.512], [5.14, 10.446, 13.384], [6.608, 0.03, 10.416], [9.313, 2.744, 8.687], [2.372, 5.786, 12.157], [0.502, 9.185, 8.127], [8.696, 5.365, 16.166], [4.269, 4.255, 22.041], [1.792, 2.5, 23.799], [4.602, 6.005, 23.853], [9.851, 2.498, 23.853], [1.793, 6.002, 23.8], [3.404, 2.496, 12.724], [9.234, 5.909, 17.957], [3.159, 9.502, 22.326], [7.041, 9.503, 23.797], [5.746, 7.751, 23.427], [0.495, 4.247, 23.428], [4.269, 0.753, 22.042], [1.741, 7.752, 21.84], [0.494, 7.748, 23.427], [2.912, 2.486, 20.137], [10.068, 2.119, 15.808], [0.497, 0.748, 23.429], [8.41, 9.501, 22.326], [0.299, 2.508, 20.1], [2.846, 5.845, 20.216], [9.521, 0.749, 22.041], [4.208, 2.593, 18.42], [6.992, 7.748, 21.84], [5.126, 0.815, 18.159], [1.792, 9.5, 23.799], [8.136, 4.1, 18.275], [7.043, 6.003, 23.8], [3.096, 7.643, 18.498], [8.097, 9.528, 20.187], [6.756, 4.292, 19.768], [8.136, 5.95, 20.162], [5.61, 2.511, 19.947], [1.448, 7.617, 19.666], [1.492, 4.195, 19.75], [3.158, 6.004, 22.326], [5.744, 0.751, 23.428], [4.601, 9.501, 23.853], [7.039, 2.5, 23.798], [4.02, 9.635, 18.283], [9.154, 8.435, 14.095], [9.852, 5.999, 23.851], [1.741, 4.251, 21.843], [1.588, 7.177, 12.434], [8.408, 2.498, 22.327], [8.409, 5.999, 22.326], [4.599, 2.504, 23.854], [5.462, 8.066, 14.327], [2.845, 4.228, 18.189], [2.062, 3.026, 15.269], [9.519, 4.247, 22.042], [8.078, 2.528, 20.297], [3.159, 2.503, 22.326], [6.991, 0.75, 21.842], [2.973, 9.82, 20.056], [5.744, 4.252, 23.429], [9.25, 2.421, 18.706], [6.989, 4.252, 21.843], [0.474, 7.424, 17.581], [1.742, 0.753, 21.841], [9.52, 7.75, 22.039], [7.017, 7.789, 19.747], [0.506, 9.382, 19.578], [5.644, 6.199, 19.661], [6.628, 0.664, 19.71], [2.525, 1.346, 17.846], [4.27, 7.753, 22.039], [9.851, 9.498, 23.853], [1.451, 0.752, 19.698], [0.324, 5.885, 19.538], [4.093, 5.841, 18.448], [5.622, 9.3, 19.623], [2.524, 7.402, 14.944], [9.291, 9.622, 17.981], [10.312, 9.508, 15.643], [1.107, 8.175, 15.969], [8.701, 0.488, 11.956], [7.574, 9.611, 14.747], [4.456, 6.114, 16.424], [0.313, 3.763, 17.84], [1.082, 2.391, 16.736], [8.168, 7.58, 18.095], [0.13, 1.015, 18.059], [9.493, 1.425, 13.689], [2.899, 5.134, 13.568], [4.234, 7.819, 15.734], [5.27, 8.605, 17.092], [4.57, 3.046, 15.898], [7.927, 0.971, 18.226], [5.48, 3.928, 13.534], [6.744, 3.886, 16.025], [3.718, 3.54, 14.272], [5.462, 4.221, 18.128], [9.569, 4.923, 14.132]]}, "structure_after_r2SCAN": {"cell_angstrom": [10.5, 10.5, 29.0], "elements": "Si Si O O O O Si Si O Si Si Si O O Si O O O O O Si Si Si O Si Si O O Si Si O Si O O O O O Si Si O O O O O O O O O O O Si O Si O O O Si O O O Si O O O O O O O O Si Si O O O O O O O O Hf Hf O Hf Hf O O Hf O O Hf Hf O O O Hf O O O O O O O Hf O O Hf Hf Hf Hf O O Hf Hf O O O Hf Hf O O O O O O Hf O O Hf Hf O O O O Hf O O Hf O O O Hf O Hf O O Ca O Ta O O O O Ta O O Ca O Ta O O O O Ca Ta O Ca", "tags": "0101000101110111110101010110000011101111000110111011010110100001100110101222221122222221122112121212111111122221122122211121221212122111112211111111111111111111111111", "positions_angstrom": [[0.085, 1.847, 6.218], [1.071, 8.172, 9.239], [5.733, 1.923, 8.88], [1.414, 2.154, 10.948], [9.48, 2.924, 5.586], [9.494, 8.159, 6.157], [8.336, 3.964, 6.213], [1.356, 8.744, 12.182], [6.788, 7.422, 5.928], [3.019, 2.035, 11.078], [6.785, 1.574, 10.055], [3.909, 10.038, 12.303], [6.843, 3.628, 5.638], [3.663, 6.107, 11.192], [4.758, 7.268, 11.026], [10.279, 6.965, 14.904], [6.077, 6.623, 11.639], [10.445, 9.125, 12.842], [8.656, 5.58, 6.109], [8.437, 6.817, 13.048], [0.212, 9.227, 6.508], [0.485, 3.52, 11.134], [4.4, 2.756, 8.485], [10.225, 3.49, 12.533], [8.275, 7.118, 6.589], [8.843, 7.28, 9.623], [1.41, 9.015, 10.582], [4.267, 8.167, 5.146], [3.259, 9.254, 5.896], [3.869, 7.798, 8.265], [1.657, 8.867, 5.785], [5.261, 3.991, 5.9], [7.578, 2.624, 14.022], [8.319, 6.035, 10.495], [2.808, 9.096, 16.228], [4.216, 2.88, 5.274], [4.328, 8.566, 11.845], [6.24, 9.34, 13.816], [7.556, 6.089, 11.9], [3.662, 3.007, 9.927], [1.594, 2.156, 5.668], [10.28, 0.24, 6.021], [2.362, 7.375, 8.692], [4.881, 7.799, 9.514], [2.432, 9.731, 12.937], [8.092, 7.309, 8.21], [8.289, 1.743, 9.455], [3.694, 0.548, 11.041], [6.458, 2.443, 11.427], [3.715, 9.208, 7.467], [6.688, 3.228, 12.838], [8.533, 8.666, 10.373], [5.203, 6.975, 5.825], [7.481, 4.602, 12.481], [8.313, 3.641, 7.794], [7.007, 8.94, 12.44], [7.75, 9.785, 11.235], [0.012, 2.103, 7.819], [10.436, 7.061, 9.494], [4.516, 6.73, 7.265], [3.172, 1.799, 5.945], [5.078, 5.465, 5.2], [3.427, 1.845, 7.556], [1.469, 4.812, 11.124], [10.039, 3.626, 9.83], [3.462, 0.288, 5.389], [4.916, 3.97, 7.512], [5.074, 10.457, 13.406], [6.585, -0.01, 10.351], [9.313, 2.744, 8.687], [2.355, 5.761, 12.064], [0.502, 9.185, 8.127], [8.286, 5.365, 15.992], [3.782, 4.104, 21.749], [1.305, 2.349, 23.506], [4.114, 5.854, 23.56], [9.364, 2.347, 23.561], [1.305, 5.851, 23.507], [3.307, 2.369, 12.665], [8.66, 5.926, 17.817], [2.671, 9.351, 22.033], [6.554, 9.352, 23.505], [5.259, 7.6, 23.135], [0.008, 4.096, 23.136], [3.782, 0.602, 21.75], [1.254, 7.602, 21.548], [0.007, 7.597, 23.135], [2.458, 2.317, 19.834], [9.721, 1.763, 15.553], [0.01, 0.597, 23.136], [7.922, 9.35, 22.033], [-0.157, 2.364, 19.836], [2.361, 5.829, 19.88], [9.034, 0.598, 21.748], [3.838, 2.449, 18.055], [6.504, 7.597, 21.548], [4.764, 0.615, 17.843], [1.305, 9.349, 23.506], [7.74, 3.946, 17.993], [6.556, 5.852, 23.508], [2.136, 7.378, 17.86], [7.595, 9.359, 19.89], [6.329, 4.14, 19.492], [7.642, 5.847, 19.828], [5.165, 2.365, 19.613], [0.821, 7.392, 19.424], [1.099, 4.004, 19.436], [2.67, 5.853, 22.034], [5.257, 0.6, 23.136], [4.113, 9.35, 23.56], [6.552, 2.349, 23.505], [3.606, 9.528, 18.122], [9.15, 8.411, 14.079], [9.365, 5.848, 23.558], [1.254, 4.1, 21.55], [1.59, 7.151, 12.387], [7.921, 2.347, 22.034], [7.921, 5.848, 22.033], [4.111, 2.354, 23.562], [5.346, 8.095, 14.433], [2.51, 4.118, 17.94], [1.777, 2.742, 15.047], [9.032, 4.096, 21.75], [7.631, 2.358, 19.997], [2.671, 2.352, 22.033], [6.504, 0.599, 21.549], [2.479, 9.565, 19.775], [5.256, 4.101, 23.137], [8.845, 2.273, 18.406], [6.501, 4.102, 21.55], [-0.361, 7.345, 17.501], [1.254, 0.602, 21.548], [9.032, 7.599, 21.746], [6.353, 7.684, 19.441], [0.009, 9.235, 19.406], [5.118, 5.984, 19.572], [6.24, 0.556, 19.427], [2.158, 1.026, 17.616], [3.783, 7.602, 21.747], [9.364, 9.348, 23.56], [0.981, 0.57, 19.457], [-0.204, 5.605, 19.297], [3.732, 5.767, 18.161], [5.096, 9.292, 19.529], [2.31, 7.074, 14.946], [8.839, 9.439, 17.718], [10.408, 9.37, 15.647], [0.956, 7.896, 16.124], [8.648, 0.365, 11.903], [7.522, 9.497, 14.814], [4.272, 5.742, 16.069], [0.048, 3.451, 17.523], [0.729, 2.033, 16.47], [7.461, 7.509, 17.8], [-0.291, 0.81, 17.841], [9.512, 1.556, 13.359], [2.741, 4.978, 13.451], [4.008, 7.549, 15.636], [4.638, 7.778, 17.542], [4.218, 2.757, 15.886], [7.534, 0.834, 17.932], [5.325, 3.739, 13.632], [6.395, 3.889, 15.836], [3.469, 3.388, 14.233], [5.066, 4.15, 17.893], [9.391, 4.926, 14.122]]}, "run_times": ["melt and quench of 2 cells with the learned potential PET-MAD, 64 runs (166 atoms): 2,098 to 5,606 s each on 4 vCPUs (AMD EPYC, Intel Xeon).", "r²SCAN relaxation, 128 runs (166 atoms): 123 to 838 s each on 16 vCPUs (AMD EPYC, Intel Xeon).", "HSE06 single point, 4 runs (166 atoms): 647 to 908 s each on 16 vCPUs (AMD EPYC, Intel Xeon)."]}